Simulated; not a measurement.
{"formula": "FePt", "space_group": "P4/mmm", "property": "sound speeds, the Debye temperature, and rough estimates of the thermal conductivity", "method": {"name": "Christoffel's equation for sound, starting from the crystal as relaxed in OFR2", "program": "VASP 6.6.1", "in_general": "The elastic constants, from strained cells in the ground state's own method, give the speeds and the Debye temperature. Cahill's model gives the conductivity of a glass, and Slack's formula a rough one for the crystal, with no scattering calculated and the anharmonicity guessed from Poisson's ratio. In our test on 51 measured crystals, with r²SCAN's elastic constants, Slack's was typically off by a factor of 2.6, either way. The ground state's own program gives the stresses. Our own scripts fit the elastic constants to them, and apply the published formulas."}, "values": {"longitudinal_sound_speed_of_a_polycrystal_in_km/s": null, "shear_sound_speed_of_a_polycrystal_in_km/s": null, "Debye_mean_of_the_sound_speeds_in_km/s": null, "highest_sound_speed_in_any_direction_in_km/s": null, "lowest_sound_speed_in_any_direction_in_km/s": null, "acoustic_impedance_of_a_polycrystal_in_MRayl": null, "Debye_temperature_from_the_elastic_constants_in_K": null, "least_lattice_thermal_conductivity_at_300_K_by_Cahill's_model_in_W/(m_K)": null, "lattice_thermal_conductivity_at_300_K_by_Slack's_formula_in_W/(m_K)": null}, "structure": {"cell": {"a": 2.723, "c": 3.65}, "sites": [["Fe", "1a", 0, 0, 0], ["Pt", "1d", 0.5, 0.5, 0.5]], "relaxed_in": "OFR2", "starting_structure": "a measured one from the Crystallography Open Database"}, "notes_on_the_results": {"notes": ["Sound, from the elastic constants by VASP's OFR2: not settled. A strained cell lies 1.9 meV per atom lower than it would if its stress were linear in the strain, so the stresses give no reliable elastic constants. That can happen where a strain lets an open shell's orbitals or spins settle into another state, or where the crystal is near an instability."]}, "run_times": {"this_calculation": ["The learned potential PET-OMat, finite-difference Hessian to precondition DFT's relaxation, 5 runs (4 atoms): 1 to 2 s each on 4 vCPUs (AMD EPYC), summing to 6 s.", "VASP, OFR2 relaxation in a fixed cell for the elastic constants, 5 runs (4 atoms, 7,290 k-points, spin-polarised, 1 step): 7.8 min to 3.2 h each on 32 vCPUs, summing to 4.8 h.", "Together these used 154 vCPU-hours."]}}